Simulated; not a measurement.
{"formula": "Ca2Au2Bi", "space_group": "Cmmm", "property": "orbital make-up of the electronic states", "method": {"name": "r²SCAN+rVV10, with Löwdin's projections of the states", "program": "our DFT code", "known_error": "In our tests on 61 crystals, our DFT code and VASP agreed within 0.05 eV on a centre and 1 point on a share nine times in ten, but another choice of orbitals often changes a share by 10 to 60% of itself, and typically moves a centre by 0.1 eV, or by 0.3 for an early metal's d and 0.7 for a metal's p."}, "notes": ["Our DFT code projects the states on free atoms' orbitals, made orthogonal by Löwdin's method, and our own script averages over energy, so counts and shares are approximate.", "A shell's centre is the mean energy of the middle 80% of its filled states, over all its element's atoms, and its marks are the means around their 10% and 90% points. Its count includes its share of the bonds, so a formally empty shell has one too.", "Energies are from the Fermi level, and states are counted down to −12 eV, or −17 for Bi 6s and Bi 6p. A shell may have gaps between its marks, so its centre is a mean and needn't be a level. Weight in a distant band can pull a mark far out, and the centre too.", "Densities of states are of both spins, and are converged to about 5%, except beside narrow peaks and in dips. Those at the Fermi level are averaged over about 0.1 eV, so beside a steep edge they take in its tail.", "The rest of the states lies in shells that aren't named, such as most elements' outer s, or in no orbital, as between the atoms. Most metals' empty p shells aren't projected on, so their neighbours' counts and shares take in part of that weight.", "The empty d shell of Ca is projected on for the shares, and not for the counts.", "The d shell of Ca is wide enough to take in part of the neighbours' states, so its weight at the Fermi level can be too high.", "These states are calculated without spin–orbit coupling, which would split Au 5d and Bi 6p."], "structure": {"cell": {"a": 4.617, "b": 14.968, "c": 3.591}, "sites": [["Ca", "4i", 0, 0.1301, 0], ["Au", "4j", 0, 0.2998, 0.5], ["Bi", "2c", 0.5, 0, 0.5]], "relaxed_in": "r²SCAN+rVV10", "starting_structure": "a calculated one from the Open Quantum Materials Database"}, "values": {"filled_shells": {"Au 5d": {"electrons_per_atom": 9.8, "centre_eV": -4.79, "lower_mark_eV": -5.9, "upper_mark_eV": -3.5}, "Bi 6s": {"electrons_per_atom": 1.9, "centre_eV": -10.99, "lower_mark_eV": -11.6, "upper_mark_eV": -7.0}, "Bi 6p": {"electrons_per_atom": 4.2, "centre_eV": -2.46, "lower_mark_eV": -5.1, "upper_mark_eV": -0.7}}, "states_at_the_fermi_level_per_eV_per_atom": 0.24, "mean_states_per_eV_per_atom_in_ranges_from_the_fermi_level": {"−1.5 to 0 eV": 0.34, "−0.3 to 0 eV": 0.25, "0 to 0.3 eV": 0.27, "0 to 1.5 eV": 0.42}, "shares_at_the_fermi_level_percent": {"Ca 3d": 31, "Bi 6p": 27, "Au 5d": 5, "Bi 6s": 2, "the rest": 35}, "states_at_the_fermi_level_per_eV_per_atom_of_its_element": {"Ca 3d": 0.19, "Au 5d": 0.03, "Bi 6s": 0.024, "Bi 6p": 0.33}}, "ground_state": {"method": "r²SCAN+rVV10", "program": "our DFT code", "energy_above_hull_meV_per_atom": 0, "magnetic_order": "none"}, "notes_on_the_results": {"notes": ["Within 1.5 eV of the Fermi level the density of states, per eV and atom and averaged over about 0.1 eV, is highest (0.60) at +1.30 eV. Within 1.5 eV of the Fermi level it is lowest (0.24) at the Fermi level."]}, "run_times": {"this_property": ["Our DFT code, r²SCAN+rVV10 single point with density of states, 2 runs (5 atoms, 640 k-points, 4,050-point k-mesh for the density of states): 23 to 25 s each on 16 vCPUs (AMD EPYC).", "Of these, the runs added for the analysis of the shells (methods run: r²SCAN+rVV10) used 6.7 vCPU-minutes.", "Of these, the runs added for the analysis of the Fermi level (methods run: r²SCAN+rVV10) used 6.1 vCPU-minutes.", "A calculation may also rest on runs that weren't added for it."]}}